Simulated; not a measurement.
{"series": "A free film of tetragonal (P4₂/nmc) HfO2 with (101) faces, 5 layers of cations thick, at its crystal's own lattice, with n × (H2O taken up) on each face of the cell", "what_changes": "the number n", "about": "These values are gathered from the members' own records, and the series may have further members that aren't given here. A pair of members is compared in the methods that have both. The methods disagree on it if two put it in opposite orders, each by more than any stated margin, and it's otherwise too close to tell if one is within that margin. Signs are counted likewise. A percentage is null where the mean size is within the margin. Agreement between methods doesn't show that they're right.", "quantities": [{"quantity": "the mean surface energy of its two faces, against free H2O at 0 K, in J/m²", "methods_and_checks": ["Single points, in VASP unless another code is named, on r²SCAN+rVV10 structures that the learned potential PET-MAD searched, at 0 K with static nuclei. One-shot HSE06 is HSE06's energy and levels on r²SCAN+rVV10's orbitals, without self-consistency. r²SCAN+rVV10's adsorption energies of water, with no vibrations, against 10 heats measured on oxides' powders: 39% off on average (our mark is 25%), and 10 are too large in size; the changes between them are 59% off (mark 50%), and 26 of 33 go the right way. This missed our marks. r²SCAN+rVV10's adsorption energies of water and ammonia, with no vibrations, against 6 from thermal desorption off single faces of TiO2 and MgO: 24% off on average (our mark is 25%), and 5 are too large in size; the changes between them are 40% off (mark 50%), and 6 of 6 go the right way. This met our marks. r²SCAN+rVV10's surface energies with water, against 7 measured on powders: 62% off on average (our mark is 25%), and 0 are too large in size; the changes between them are 92% off (mark 50%), and 13 of 17 go the right way. This missed our marks. A search with twice the effort, from another seed, found a lower form, by over 0.02 J/m², in 3 of 34 films with an ending or moved ions that keep their phase. The largest gain was 0.09 J/m², or 8% of their mean surface energy. The records give the forms so found, but a film with no such start may have missed as much."], "members": [{"member": "n = 1", "note": "The bare film that its change counts from is only metastable, 0.09 J/m² over one that has left the phase, in r²SCAN+rVV10.", "r²SCAN+rVV10": 0.883, "r²SCAN": 0.679, "PBEsol": 0.624, "LDA": 0.724, "one-shot HSE06": 0.607}, {"member": "n = 2", "note": "A film that we count as having left this phase is 0.06 J/m² lower in r²SCAN+rVV10. The bare film that its change counts from is only metastable, 0.09 J/m² over one that has left the phase, in r²SCAN+rVV10.", "r²SCAN+rVV10": 0.407, "r²SCAN": 0.252, "PBEsol": 0.188, "LDA": 0.129, "one-shot HSE06": 0.231}, {"member": "n = 3", "note": "A film that we count as having left this phase is 0.09 J/m² lower in r²SCAN+rVV10. The bare film that its change counts from is only metastable, 0.09 J/m² over one that has left the phase, in r²SCAN+rVV10.", "r²SCAN+rVV10": 0.032, "r²SCAN": -0.084, "PBEsol": -0.085, "LDA": -0.22, "one-shot HSE06": -0.026}, {"member": "n = 4", "note": "A film that we count as having left this phase is 0.12 J/m² lower in r²SCAN+rVV10. Any faces with which it leaves its phase are passed over, so its faces needn't be those that it has at other thicknesses. The bare film that its change counts from is only metastable, 0.09 J/m² over one that has left the phase, in r²SCAN+rVV10. Some of its molecules are on no cation, and its levels depend on how those are turned, so they aren't compared.", "r²SCAN+rVV10": -0.321, "r²SCAN": -0.383, "PBEsol": -0.467, "LDA": -0.778, "one-shot HSE06": -0.298}, {"member": "n = 5", "note": "A film that we count as having left this phase is 0.13 J/m² lower in r²SCAN+rVV10. Any faces with which it leaves its phase are passed over, so its faces needn't be those that it has at other thicknesses. The bare film that its change counts from is only metastable, 0.09 J/m² over one that has left the phase, in r²SCAN+rVV10. Some of its molecules are on no cation, and its levels depend on how those are turned, so they aren't compared.", "r²SCAN+rVV10": -0.574, "r²SCAN": -0.569, "PBEsol": -0.628, "LDA": -1.09, "one-shot HSE06": -0.379}, {"member": "n = 6", "note": "The bare film that its change counts from is only metastable, 0.09 J/m² over one that has left the phase, in r²SCAN+rVV10. Some of its molecules are on no cation, and its levels depend on how those are turned, so they aren't compared.", "r²SCAN+rVV10": -0.862, "r²SCAN": -0.82, "PBEsol": -0.919, "LDA": -1.473, "one-shot HSE06": -0.592}], "agreement": {"margin": 0.02, "all methods": {"on_each_member's_sign": {"agree": 5, "disagree": 1}, "on_each_pair's_order": {"agree": 15, "disagree": 0}}, "r²SCAN against r²SCAN+rVV10": {"on_each_member's_sign": {"agree": 5, "disagree": 1}, "on_each_pair's_order": {"agree": 15, "disagree": 0}, "mean_difference": -0.0817, "mean_absolute_difference_as_percent_of_the_mean_size": 19.0, "mean_absolute_difference_in_changes_between_members_as_percent_of_their_mean_size": 14.7}, "PBEsol against r²SCAN+rVV10": {"on_each_member's_sign": {"agree": 5, "disagree": 1}, "on_each_pair's_order": {"agree": 15, "disagree": 0}, "mean_difference": -0.142, "mean_absolute_difference_as_percent_of_the_mean_size": 27.7, "mean_absolute_difference_in_changes_between_members_as_percent_of_their_mean_size": 12.8}, "LDA against r²SCAN+rVV10": {"on_each_member's_sign": {"agree": 5, "disagree": 1}, "on_each_pair's_order": {"agree": 15, "disagree": 0}, "mean_difference": -0.379, "mean_absolute_difference_as_percent_of_the_mean_size": 73.8, "mean_absolute_difference_in_changes_between_members_as_percent_of_their_mean_size": 26.9}, "one-shot HSE06 against r²SCAN+rVV10": {"on_each_member's_sign": {"agree": 5, "disagree": 1}, "on_each_pair's_order": {"agree": 15, "disagree": 0}, "mean_difference": -0.00367, "mean_absolute_difference_as_percent_of_the_mean_size": 32.4, "mean_absolute_difference_in_changes_between_members_as_percent_of_their_mean_size": 32.6}}}, {"quantity": "the film's energy over the compound's usual crystal, against free H2O at 0 K, in meV per cation", "methods_and_checks": ["Single points, in VASP unless another code is named, on r²SCAN+rVV10 structures that the learned potential PET-MAD searched, at 0 K with static nuclei. One-shot HSE06 is HSE06's energy and levels on r²SCAN+rVV10's orbitals, without self-consistency. r²SCAN+rVV10's adsorption energies of water, with no vibrations, against 10 heats measured on oxides' powders: 39% off on average (our mark is 25%), and 10 are too large in size; the changes between them are 59% off (mark 50%), and 26 of 33 go the right way. This missed our marks. r²SCAN+rVV10's adsorption energies of water and ammonia, with no vibrations, against 6 from thermal desorption off single faces of TiO2 and MgO: 24% off on average (our mark is 25%), and 5 are too large in size; the changes between them are 40% off (mark 50%), and 6 of 6 go the right way. This met our marks. r²SCAN+rVV10's surface energies with water, against 7 measured on powders: 62% off on average (our mark is 25%), and 0 are too large in size; the changes between them are 92% off (mark 50%), and 13 of 17 go the right way. This missed our marks. A search with twice the effort, from another seed, found a lower form, by over 0.02 J/m², in 3 of 34 films with an ending or moved ions that keep their phase. The largest gain was 0.09 J/m², or 8% of their mean surface energy. The records give the forms so found, but a film with no such start may have missed as much."], "members": [{"member": "n = 1", "note": "The bare film that its change counts from is only metastable, 0.09 J/m² over one that has left the phase, in r²SCAN+rVV10.", "r²SCAN+rVV10": 374.1, "r²SCAN": 337.1, "PBEsol": 308.8, "LDA": 316.6, "one-shot HSE06": 324.7}, {"member": "n = 2", "note": "A film that we count as having left this phase is 0.06 J/m² lower in r²SCAN+rVV10. The bare film that its change counts from is only metastable, 0.09 J/m² over one that has left the phase, in r²SCAN+rVV10.", "r²SCAN+rVV10": 241.4, "r²SCAN": 217.7, "PBEsol": 187.3, "LDA": 150.6, "one-shot HSE06": 220.0}, {"member": "n = 3", "note": "A film that we count as having left this phase is 0.09 J/m² lower in r²SCAN+rVV10. The bare film that its change counts from is only metastable, 0.09 J/m² over one that has left the phase, in r²SCAN+rVV10.", "r²SCAN+rVV10": 136.6, "r²SCAN": 124.0, "PBEsol": 111.0, "LDA": 53.3, "one-shot HSE06": 148.3}, {"member": "n = 4", "note": "A film that we count as having left this phase is 0.12 J/m² lower in r²SCAN+rVV10. Any faces with which it leaves its phase are passed over, so its faces needn't be those that it has at other thicknesses. The bare film that its change counts from is only metastable, 0.09 J/m² over one that has left the phase, in r²SCAN+rVV10. Some of its molecules are on no cation, and its levels depend on how those are turned, so they aren't compared.", "r²SCAN+rVV10": 38.1, "r²SCAN": 40.7, "PBEsol": 4.5, "LDA": -102.5, "one-shot HSE06": 72.4}, {"member": "n = 5", "note": "A film that we count as having left this phase is 0.13 J/m² lower in r²SCAN+rVV10. Any faces with which it leaves its phase are passed over, so its faces needn't be those that it has at other thicknesses. The bare film that its change counts from is only metastable, 0.09 J/m² over one that has left the phase, in r²SCAN+rVV10. Some of its molecules are on no cation, and its levels depend on how those are turned, so they aren't compared.", "r²SCAN+rVV10": -32.4, "r²SCAN": -11.2, "PBEsol": -40.3, "LDA": -189.6, "one-shot HSE06": 49.8}, {"member": "n = 6", "note": "The bare film that its change counts from is only metastable, 0.09 J/m² over one that has left the phase, in r²SCAN+rVV10. Some of its molecules are on no cation, and its levels depend on how those are turned, so they aren't compared.", "r²SCAN+rVV10": -112.8, "r²SCAN": -81.3, "PBEsol": -121.6, "LDA": -296.4, "one-shot HSE06": -9.7}], "agreement": {"margin": 3.0, "all methods": {"on_each_member's_sign": {"agree": 4, "disagree": 2}, "on_each_pair's_order": {"agree": 15, "disagree": 0}}, "r²SCAN against r²SCAN+rVV10": {"on_each_member's_sign": {"agree": 6, "disagree": 0}, "on_each_pair's_order": {"agree": 15, "disagree": 0}, "mean_difference": -3.0, "mean_absolute_difference_as_percent_of_the_mean_size": 13.7, "mean_absolute_difference_in_changes_between_members_as_percent_of_their_mean_size": 14.7}, "PBEsol against r²SCAN+rVV10": {"on_each_member's_sign": {"agree": 6, "disagree": 0}, "on_each_pair's_order": {"agree": 15, "disagree": 0}, "mean_difference": -32.6, "mean_absolute_difference_as_percent_of_the_mean_size": 20.9, "mean_absolute_difference_in_changes_between_members_as_percent_of_their_mean_size": 12.8}, "LDA against r²SCAN+rVV10": {"on_each_member's_sign": {"agree": 5, "disagree": 1}, "on_each_pair's_order": {"agree": 15, "disagree": 0}, "mean_difference": -119.0, "mean_absolute_difference_as_percent_of_the_mean_size": 76.2, "mean_absolute_difference_in_changes_between_members_as_percent_of_their_mean_size": 26.9}, "one-shot HSE06 against r²SCAN+rVV10": {"on_each_member's_sign": {"agree": 5, "disagree": 1}, "on_each_pair's_order": {"agree": 15, "disagree": 0}, "mean_difference": 26.7, "mean_absolute_difference_as_percent_of_the_mean_size": 32.3, "mean_absolute_difference_in_changes_between_members_as_percent_of_their_mean_size": 32.7}}}, {"quantity": "the film's gap, in eV", "methods_and_checks": ["Single points, in VASP unless another code is named, on r²SCAN+rVV10 structures that the learned potential PET-MAD searched, at 0 K with static nuclei. One-shot HSE06 is HSE06's energy and levels on r²SCAN+rVV10's orbitals, without self-consistency. The crystals' ionisation energies in HSE06, one-shot or self-consistent, against 9 from photoemission on oxides and GaN: 7% off on average (our mark is 10%), and 3 are too large in size; the changes between them are 71% off (mark 50%), and 24 of 27 go the right way. This missed our marks. A search with twice the effort, from another seed, found a lower form, by over 0.02 J/m², in 3 of 34 films with an ending or moved ions that keep their phase. The largest gain was 0.09 J/m², or 8% of their mean surface energy. The records give the forms so found, but a film with no such start may have missed as much. With hydrogen on the faces, the levels depend on which of several nearly tied arrangements is lowest. In 33 of our first 94 watered films with several forms, those within 0.1 eV of each other differed by over 0.5 eV in the vacuum's step, and by up to 1.9 eV, or 30% of an ionisation energy. One-shot gaps are wider than self-consistent ones by 10% in TiO2, 32% in CeO2, and within 5% of them in our other compounds that had both."], "members": [{"member": "n = 1", "note": "The bare film that its change counts from is only metastable, 0.09 J/m² over one that has left the phase, in r²SCAN+rVV10.", "r²SCAN+rVV10": 4.92, "one-shot HSE06": 6.18}, {"member": "n = 2", "note": "A film that we count as having left this phase is 0.06 J/m² lower in r²SCAN+rVV10. The bare film that its change counts from is only metastable, 0.09 J/m² over one that has left the phase, in r²SCAN+rVV10.", "r²SCAN+rVV10": 4.84, "one-shot HSE06": 6.1}, {"member": "n = 3", "note": "A film that we count as having left this phase is 0.09 J/m² lower in r²SCAN+rVV10. The bare film that its change counts from is only metastable, 0.09 J/m² over one that has left the phase, in r²SCAN+rVV10.", "r²SCAN+rVV10": 5.41, "one-shot HSE06": 6.33}, {"member": "n = 4", "note": "A film that we count as having left this phase is 0.12 J/m² lower in r²SCAN+rVV10. Any faces with which it leaves its phase are passed over, so its faces needn't be those that it has at other thicknesses. The bare film that its change counts from is only metastable, 0.09 J/m² over one that has left the phase, in r²SCAN+rVV10. Some of its molecules are on no cation, and its levels depend on how those are turned, so they aren't compared."}, {"member": "n = 5", "note": "A film that we count as having left this phase is 0.13 J/m² lower in r²SCAN+rVV10. Any faces with which it leaves its phase are passed over, so its faces needn't be those that it has at other thicknesses. The bare film that its change counts from is only metastable, 0.09 J/m² over one that has left the phase, in r²SCAN+rVV10. Some of its molecules are on no cation, and its levels depend on how those are turned, so they aren't compared."}, {"member": "n = 6", "note": "The bare film that its change counts from is only metastable, 0.09 J/m² over one that has left the phase, in r²SCAN+rVV10. Some of its molecules are on no cation, and its levels depend on how those are turned, so they aren't compared."}], "agreement": {"margin": 0.05, "one-shot HSE06 against r²SCAN+rVV10": {"on_each_member's_sign": {"agree": 3, "disagree": 0}, "on_each_pair's_order": {"agree": 3, "disagree": 0}, "mean_difference": 1.15, "mean_absolute_difference_as_percent_of_the_mean_size": 22.7, "mean_absolute_difference_in_changes_between_members_as_percent_of_their_mean_size": 59.6}}}, {"quantity": "the crystal's ionisation energy through the film's faces, as their mean, in eV", "methods_and_checks": ["Single points, in VASP unless another code is named, on r²SCAN+rVV10 structures that the learned potential PET-MAD searched, at 0 K with static nuclei. One-shot HSE06 is HSE06's energy and levels on r²SCAN+rVV10's orbitals, without self-consistency. The crystals' ionisation energies in HSE06, one-shot or self-consistent, against 9 from photoemission on oxides and GaN: 7% off on average (our mark is 10%), and 3 are too large in size; the changes between them are 71% off (mark 50%), and 24 of 27 go the right way. This missed our marks. A search with twice the effort, from another seed, found a lower form, by over 0.02 J/m², in 3 of 34 films with an ending or moved ions that keep their phase. The largest gain was 0.09 J/m², or 8% of their mean surface energy. The records give the forms so found, but a film with no such start may have missed as much. With hydrogen on the faces, the levels depend on which of several nearly tied arrangements is lowest. In 33 of our first 94 watered films with several forms, those within 0.1 eV of each other differed by over 0.5 eV in the vacuum's step, and by up to 1.9 eV, or 30% of an ionisation energy. One-shot gaps are wider than self-consistent ones by 10% in TiO2, 32% in CeO2, and within 5% of them in our other compounds that had both."], "members": [{"member": "n = 1", "note": "The bare film that its change counts from is only metastable, 0.09 J/m² over one that has left the phase, in r²SCAN+rVV10.", "r²SCAN+rVV10": 7.23, "one-shot HSE06": 7.94}, {"member": "n = 2", "note": "A film that we count as having left this phase is 0.06 J/m² lower in r²SCAN+rVV10. The bare film that its change counts from is only metastable, 0.09 J/m² over one that has left the phase, in r²SCAN+rVV10.", "r²SCAN+rVV10": 7.38, "one-shot HSE06": 8.08}, {"member": "n = 3", "note": "A film that we count as having left this phase is 0.09 J/m² lower in r²SCAN+rVV10. The bare film that its change counts from is only metastable, 0.09 J/m² over one that has left the phase, in r²SCAN+rVV10.", "r²SCAN+rVV10": 6.42, "one-shot HSE06": 7.13}, {"member": "n = 4", "note": "A film that we count as having left this phase is 0.12 J/m² lower in r²SCAN+rVV10. Any faces with which it leaves its phase are passed over, so its faces needn't be those that it has at other thicknesses. The bare film that its change counts from is only metastable, 0.09 J/m² over one that has left the phase, in r²SCAN+rVV10. Some of its molecules are on no cation, and its levels depend on how those are turned, so they aren't compared."}, {"member": "n = 5", "note": "A film that we count as having left this phase is 0.13 J/m² lower in r²SCAN+rVV10. Any faces with which it leaves its phase are passed over, so its faces needn't be those that it has at other thicknesses. The bare film that its change counts from is only metastable, 0.09 J/m² over one that has left the phase, in r²SCAN+rVV10. Some of its molecules are on no cation, and its levels depend on how those are turned, so they aren't compared."}, {"member": "n = 6", "note": "The bare film that its change counts from is only metastable, 0.09 J/m² over one that has left the phase, in r²SCAN+rVV10. Some of its molecules are on no cation, and its levels depend on how those are turned, so they aren't compared."}], "agreement": {"margin": 0.05, "one-shot HSE06 against r²SCAN+rVV10": {"on_each_member's_sign": {"agree": 3, "disagree": 0}, "on_each_pair's_order": {"agree": 3, "disagree": 0}, "mean_difference": 0.707, "mean_absolute_difference_as_percent_of_the_mean_size": 10.1, "mean_absolute_difference_in_changes_between_members_as_percent_of_their_mean_size": 1.0}}}, {"quantity": "the energy of the change from the bare film, against free H2O at 0 K, in eV for each (H2O taken up)", "methods_and_checks": ["Single points, in VASP unless another code is named, on r²SCAN+rVV10 structures that the learned potential PET-MAD searched, at 0 K with static nuclei. One-shot HSE06 is HSE06's energy and levels on r²SCAN+rVV10's orbitals, without self-consistency. r²SCAN+rVV10's adsorption energies of water, with no vibrations, against 10 heats measured on oxides' powders: 39% off on average (our mark is 25%), and 10 are too large in size; the changes between them are 59% off (mark 50%), and 26 of 33 go the right way. This missed our marks. r²SCAN+rVV10's adsorption energies of water and ammonia, with no vibrations, against 6 from thermal desorption off single faces of TiO2 and MgO: 24% off on average (our mark is 25%), and 5 are too large in size; the changes between them are 40% off (mark 50%), and 6 of 6 go the right way. This met our marks. r²SCAN+rVV10's surface energies with water, against 7 measured on powders: 62% off on average (our mark is 25%), and 0 are too large in size; the changes between them are 92% off (mark 50%), and 13 of 17 go the right way. This missed our marks. A search with twice the effort, from another seed, found a lower form, by over 0.02 J/m², in 3 of 34 films with an ending or moved ions that keep their phase. The largest gain was 0.09 J/m², or 8% of their mean surface energy. The records give the forms so found, but a film with no such start may have missed as much."], "members": [{"member": "n = 1", "note": "The bare film that its change counts from is only metastable, 0.09 J/m² over one that has left the phase, in r²SCAN+rVV10.", "r²SCAN+rVV10": -1.881, "r²SCAN": -1.775, "PBEsol": -1.725, "LDA": -2.101, "one-shot HSE06": -1.664}, {"member": "n = 2", "note": "A film that we count as having left this phase is 0.06 J/m² lower in r²SCAN+rVV10. The bare film that its change counts from is only metastable, 0.09 J/m² over one that has left the phase, in r²SCAN+rVV10.", "r²SCAN+rVV10": -1.604, "r²SCAN": -1.484, "PBEsol": -1.47, "LDA": -1.881, "one-shot HSE06": -1.355}, {"member": "n = 3", "note": "A film that we count as having left this phase is 0.09 J/m² lower in r²SCAN+rVV10. The bare film that its change counts from is only metastable, 0.09 J/m² over one that has left the phase, in r²SCAN+rVV10.", "r²SCAN+rVV10": -1.419, "r²SCAN": -1.302, "PBEsol": -1.234, "LDA": -1.578, "one-shot HSE06": -1.142}, {"member": "n = 4", "note": "A film that we count as having left this phase is 0.12 J/m² lower in r²SCAN+rVV10. Any faces with which it leaves its phase are passed over, so its faces needn't be those that it has at other thicknesses. The bare film that its change counts from is only metastable, 0.09 J/m² over one that has left the phase, in r²SCAN+rVV10. Some of its molecules are on no cation, and its levels depend on how those are turned, so they aren't compared.", "r²SCAN+rVV10": -1.31, "r²SCAN": -1.185, "PBEsol": -1.192, "LDA": -1.573, "one-shot HSE06": -1.047}, {"member": "n = 5", "note": "A film that we count as having left this phase is 0.13 J/m² lower in r²SCAN+rVV10. Any faces with which it leaves its phase are passed over, so its faces needn't be those that it has at other thicknesses. The bare film that its change counts from is only metastable, 0.09 J/m² over one that has left the phase, in r²SCAN+rVV10. Some of its molecules are on no cation, and its levels depend on how those are turned, so they aren't compared.", "r²SCAN+rVV10": -1.189, "r²SCAN": -1.052, "PBEsol": -1.043, "LDA": -1.433, "one-shot HSE06": -0.883}, {"member": "n = 6", "note": "The bare film that its change counts from is only metastable, 0.09 J/m² over one that has left the phase, in r²SCAN+rVV10. Some of its molecules are on no cation, and its levels depend on how those are turned, so they aren't compared.", "r²SCAN+rVV10": -1.125, "r²SCAN": -0.993, "PBEsol": -1.005, "LDA": -1.372, "one-shot HSE06": -0.835}], "agreement": {"margin": 0.03, "all methods": {"on_each_member's_sign": {"agree": 6, "disagree": 0}, "on_each_pair's_order": {"agree": 14, "disagree": 0, "too_close_to_tell": 1}}, "r²SCAN against r²SCAN+rVV10": {"on_each_member's_sign": {"agree": 6, "disagree": 0}, "on_each_pair's_order": {"agree": 15, "disagree": 0}, "mean_difference": 0.123, "mean_absolute_difference_as_percent_of_the_mean_size": 8.6, "mean_absolute_difference_in_changes_between_members_as_percent_of_their_mean_size": 4.0}, "PBEsol against r²SCAN+rVV10": {"on_each_member's_sign": {"agree": 6, "disagree": 0}, "on_each_pair's_order": {"agree": 15, "disagree": 0}, "mean_difference": 0.143, "mean_absolute_difference_as_percent_of_the_mean_size": 10.1, "mean_absolute_difference_in_changes_between_members_as_percent_of_their_mean_size": 8.9}, "LDA against r²SCAN+rVV10": {"on_each_member's_sign": {"agree": 6, "disagree": 0}, "on_each_pair's_order": {"agree": 14, "disagree": 0, "too_close_to_tell": 1}, "mean_difference": -0.235, "mean_absolute_difference_as_percent_of_the_mean_size": 16.5, "mean_absolute_difference_in_changes_between_members_as_percent_of_their_mean_size": 14.1}, "one-shot HSE06 against r²SCAN+rVV10": {"on_each_member's_sign": {"agree": 6, "disagree": 0}, "on_each_pair's_order": {"agree": 15, "disagree": 0}, "mean_difference": 0.267, "mean_absolute_difference_as_percent_of_the_mean_size": 18.8, "mean_absolute_difference_in_changes_between_members_as_percent_of_their_mean_size": 11.3}}}, {"quantity": "the mean surface stress, in N/m", "methods_and_checks": ["Single points, in VASP unless another code is named, on r²SCAN+rVV10 structures that the learned potential PET-MAD searched, at 0 K with static nuclei. One-shot HSE06 is HSE06's energy and levels on r²SCAN+rVV10's orbitals, without self-consistency. It hasn't been checked against measurements. A search with twice the effort, from another seed, found a lower form, by over 0.02 J/m², in 3 of 34 films with an ending or moved ions that keep their phase. The largest gain was 0.09 J/m², or 8% of their mean surface energy. The records give the forms so found, but a film with no such start may have missed as much."], "members": [{"member": "n = 1", "note": "The bare film that its change counts from is only metastable, 0.09 J/m² over one that has left the phase, in r²SCAN+rVV10.", "r²SCAN+rVV10": 2.85}, {"member": "n = 2", "note": "A film that we count as having left this phase is 0.06 J/m² lower in r²SCAN+rVV10. The bare film that its change counts from is only metastable, 0.09 J/m² over one that has left the phase, in r²SCAN+rVV10.", "r²SCAN+rVV10": -0.57}, {"member": "n = 3", "note": "A film that we count as having left this phase is 0.09 J/m² lower in r²SCAN+rVV10. The bare film that its change counts from is only metastable, 0.09 J/m² over one that has left the phase, in r²SCAN+rVV10.", "r²SCAN+rVV10": 1.35}, {"member": "n = 4", "note": "A film that we count as having left this phase is 0.12 J/m² lower in r²SCAN+rVV10. Any faces with which it leaves its phase are passed over, so its faces needn't be those that it has at other thicknesses. The bare film that its change counts from is only metastable, 0.09 J/m² over one that has left the phase, in r²SCAN+rVV10. Some of its molecules are on no cation, and its levels depend on how those are turned, so they aren't compared.", "r²SCAN+rVV10": -1.66}, {"member": "n = 5", "note": "A film that we count as having left this phase is 0.13 J/m² lower in r²SCAN+rVV10. Any faces with which it leaves its phase are passed over, so its faces needn't be those that it has at other thicknesses. The bare film that its change counts from is only metastable, 0.09 J/m² over one that has left the phase, in r²SCAN+rVV10. Some of its molecules are on no cation, and its levels depend on how those are turned, so they aren't compared.", "r²SCAN+rVV10": -1.56}, {"member": "n = 6", "note": "The bare film that its change counts from is only metastable, 0.09 J/m² over one that has left the phase, in r²SCAN+rVV10. Some of its molecules are on no cation, and its levels depend on how those are turned, so they aren't compared.", "r²SCAN+rVV10": 0.23}]}]}